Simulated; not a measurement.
{"formula": "BiPO4", "space_group": "P3_121", "property": "refractive index and optical absorption", "method": {"name": "r²SCAN by independent particles, moved to HSE06's gap, without excitons, local fields, phonons or spin–orbit coupling", "program": "dft", "known_error": "In our tests on 54 crystals with direct gaps over 1.2 eV, it missed the refractive index measured below the gap by 3% on average, while Abbe numbers were about a quarter too high, and absorption near the edge was often only half the measured."}, "notes": ["The onsets share the error of HSE06's gap. In our tests on 56 compounds of Tl, Pb or Bi, HSE06 without spin–orbit coupling missed the measured gap by 0.5 eV on average, and was usually too wide.", "The remaining notes are on the crystal's structure and ground state.", "A real form can lie above another if it is made at high pressure or temperature. DFT can also misrank two forms, as r²SCAN puts rutile above anatase, and hcp Co above bcc.", "With spin–orbit coupling a gap in r²SCAN is usually too narrow, so it needn't be nearer the real one than the gap without."], "caution": "Some of these results are doubtful; see the notes after them.", "structure": {"cell": {"a": 7.004, "c": 6.473}, "sites": [["Bi", "3a", 0.4847, 0, "1/3"], ["P", "3b", 0.4388, 0, "5/6"], ["O", "6c", 0.1231, 0.6237, 0.3268], ["O", "6c", 0.158, 0.3931, 0.0382]], "relaxed_in": "r²SCAN", "starting_structure": "a calculated one from the Materials Project"}, "values": {"refractive_index_at_long_wavelengths": 1.83, "electronic_permittivity": 3.33, "refractive_index_at_589_nm": 1.86, "refractive_index_at_589_nm_by_polarisation": {"across c": 1.84, "along c": 1.9}, "birefringence_at_long_wavelengths": 0.054, "birefringence_at_589_nm": 0.058, "abbe_number": 38, "onset_of_direct_absorption_at_1_per_μm_eV": 5.9, "onset_above_band_gap_eV": 0.12, "onset_of_direct_absorption_at_10_per_μm_eV": 6.06, "direct_absorption_at_589_nm_per_μm": 0, "efficiency_of_an_ideal_solar_cell_0.5_μm_thick_by_direct_absorption_percent": 0.0}, "ground_state": {"method": "r²SCAN", "program": "dft", "energy_above_hull_meV_per_atom": 10, "magnetic_order": "none"}, "notes_on_the_results": {"notes": ["Every transition is moved up by 0.89 eV, which makes the least direct gap 5.90 eV, as in HSE06. The band gap in HSE06 is 5.78 eV, and without phonons nothing is absorbed between the two.", "The transition across r²SCAN's least direct gap, at H, is allowed: its Kane energy 2|p|²/m is 1.37 eV, as a mean over polarisations (0.00 across c and 4.1 along c).", "The polarisations' onsets lie close together: their spread, from where one reaches 1 per μm to where all do, is 0.02 eV.", "Up to 13 eV, the mean ε₂, smoothed, has peaks of 5.8 at 8.3 eV and 3.0 at 12.2 eV.", "Spin–orbit coupling, which is left out, narrows the least direct gap by 0.91 eV, and may move the onsets by as much.", "The remaining notes are on the crystal's structure and ground state.", "The crystal lies 10 meV per atom above another structure of this formula, one from the Materials Project in space group P2_1/c.", "Without spin–orbit coupling, a wide gap in r²SCAN of an oxide of Bi is typically within about 10% of the measured edge of absorption."]}, "run_times": {"this_property": ["HSE06 single point with band energies (18 atoms, 3×3×3 k-mesh, bands at 5 k-points): 40 s on 16 vCPUs (AMD EPYC).", "r²SCAN single point with independent-particle optics, 2 runs (18 atoms, 80 k-points): 22 s (1 k-point for the optics, 36 empty bands) and 8.2 min (58 empty bands) on 4 vCPUs (AMD EPYC).", "Together these used 45 vCPU-minutes."]}}